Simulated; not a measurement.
{"step": "Ru(acac)3* + H* → Ru(acac)2* + Hacac*", "covered_by": "H*, 12 in the cell, or 7.5 a nm²", "abbreviations": {"Hacac": "acetylacetone (enol), C5H8O2", "acac": "acetylacetonate, C5H7O2"}, "face": "Ru(0001)", "about": "Part of a network of reactions for the thermal atomic layer deposition of Ru on itself. The slab was cut from the crystal at rev-vdW-DF2's lattice (a = 2.711, c = 4.276 Å), and is 6.4 Å thick, with its lowest 50% of atoms held. In rev-vdW-DF2's tests of this slab with Cl, CO and an adatom, a finer k-mesh than the energies' moved an energy of adsorption by up to 0.01 eV (0.5%), a wider cell (where the site was the same) by 0.01 eV (0.6%), and more held layers by 0.07 eV (3.3%), where the percentages are of those energies' mean size.", "method": "Plane-wave PAW DFT in our DFT code. rev-vdW-DF2 made the structures and vibrations, from starts that learned potentials proposed, and r²SCAN+rVV10, optB88-vdW and RPBE are single points on those structures. optB88-vdW is close kin to rev-vdW-DF2, so their agreement shows little. RPBE has no dispersion, so it binds large fragments too weakly, to the slab and to each other. A star marks what is adsorbed. Energies are electronic, with no zero-point energy unless they say so. PET-MAD ran with D3 dispersion. The slab is Ru100, with its lowest 50 atoms held, in a cell of 1.59 nm² by 27.5 Å, with a dipole correction. Its k-mesh is 2×2 shifted for structures and 3×3 shifted for energies, which are extrapolated from a Gaussian smearing of 0.2 eV. Each energy had a search for lower electronic states. rev-vdW-DF2's also tested for a magnet, and the other methods have spin only where it found one. In a bond or a structure the slab's atoms are marked (s) and the layer's (l), and z is from the slab's highest atom under the layer alone. Atoms count as bonded within 1.22 times the sum of their covalent radii plus 0.1 Å, and hollows of different stacking aren't told apart. Wavenumbers are with the slab held still, so by the reduced mass the stretch of a bond to one of its atoms is too low, by up to about half where that atom is much the lighter. The layer is held still too, so the stretch of a heavy atom's bond to one of its light atoms can be several times too low. The layer's copies are spectators, and whatever the equation names is added to them. Every structure has that same count, which stay whole on the slab but are arranged anew, and its energy is taken against the layer alone, as its own search arranged it, which needn't be the lowest way. What is added can squeeze the spectators into the rest of a small cell, which can cost more than on a wide face at this coverage. Only a metal atom that is added, bare or in a complex, may bond to spectators, and not if one of its ligands is their like. Any other bond to one counts as another species, and so as another step. Whether such a layer would form, or last at a process's temperature, isn't tested here. Each reactant and product is at its lowest found, in a cell of its own with the whole layer. But Ru(acac)3* was sought by landing the free molecule, so a lower form may lie behind a barrier. A path may pass through such a form, and the values still count from the given one.", "the_layer_alone_in_rev-vdW-DF2": {"copies_by_their_bonds": {"H to 3 Ru": 12}}, "search": "The learned potential PET-MAD began 64 scans, and refined the lowest. DFT tried 1 of its lowest paths, and a lower one may exist. Moves between sites, of the spectators too, are taken to be faster than the step.", "known_errors": ["Against 15 barriers of small molecules on Ru, Rh, Ir and NiAl, derived from measurements (three are those of functionals that match molecular beams, one of them RPBE), the mean absolute error was 0.41 eV (46% of the mean size) in rev-vdW-DF2, 0.50 (55%) in r²SCAN+rVV10, 0.35 (39%) in optB88-vdW and 0.16 (18%) in RPBE. On average rev-vdW-DF2 put the 7 from the gas 0.56 eV (77%) too low, the 5 splittings on the surface 0.29 eV (31%) too low and the 3 recombinations 0.28 eV (22%) too high. In rev-vdW-DF2, 29 differences between them of over 0.2 eV (0.87 on average) were 58% off, and 86% had the right sign. So rev-vdW-DF2 missed our pass mark (0.2 eV and 25%, with differences under 50% off and 85% right in sign). RPBE met it. Trends between faces are barely tested. No measured case had a halogen, a precursor or a large ligand, or was on Mo or a silicide.", "In all 26 whole reactions that were checked against tabulated enthalpies (of metal halides, carbonyls and RuO₄), all four methods put the way from the gaseous precursor to the film too far uphill, by a mean 1.6 to 1.9 eV a molecule (47% to 57% of the mean size). Their spread doesn't show this error, and how it's shared among the steps is unknown.", "That check is of clean faces. Among spectators only two values were checked, water's binding among O on Ru and CO's barrier to burning among O on Rh (with 0.44 of a layer, against the measured 0.5), and the mean absolute error was 0.18 eV (20% of the mean size) in rev-vdW-DF2, 0.33 (37%) in r²SCAN+rVV10, 0.18 (21%) in optB88-vdW and 0.27 (30%) in RPBE. These are too few for a pass.", "A lower arrangement may exist. A fragment that is no step's reactant has seldom had such a start.", "Of 161 random states and tops on covered faces, a search twice as long from another seed found one lower by over 0.1 eV for 29 (18%), by 1.12 eV at most, and only a higher one for 25. It found one for 1 of the 2 that had none.", "In 14 random cases with no spin in the narrower cells, VASP's r²SCAN+rVV10 gave the saddles' heights over their two ends within 0.008 eV of this program's on average (1.0% of their mean size), and 0.04 eV at worst."], "outcome": "The top is a saddle that was converged on DFT's forces, with a negative curvature along its mode. DFT relaxations from its two sides gave the structures before and after it. Those could stop at 0.05 eV/Å, so either may be a shelf and no true minimum. It's the highest point of a path of several stages, not all of which DFT followed.", "top_above_the_reactants_eV": {"covered": {"rev-vdW-DF2": 1.23, "r²SCAN+rVV10": 1.3, "optB88-vdW": 1.36, "RPBE": 1.65, "range": "0.42 eV, 30% of their mean size (0.13 eV without RPBE)"}}, "rates": {"about": "By transition-state theory, at kT/h over the highest in free energy of the top and the two sides, with no tunnelling, diffusion or count of equivalent paths. Where two fragments meet, a constant is per site, and is to be multiplied by both coverages. The adsorbate's atoms vibrate harmonically on a rigid slab, with imaginary modes and those under 50 cm⁻¹ raised to that, which understates the entropy of what is loosely bound. They leave out the layer's own vibrations and the entropy of its arrangements. The products apart have no energy here, so no rise to them is counted.", "°C": [200, 300, 400], "forward": {"rev-vdW-DF2_zero_point_change_to_the_top_eV": -0.08, "rev-vdW-DF2_prefactor_over_the_top_at_300_°C_per_s": "6.3e+12", "log10_rate_constant_per_s": {"rev-vdW-DF2": [0.4, 2.6, 4.2], "r²SCAN+rVV10": [-0.3, 2.1, 3.7], "optB88-vdW": [-0.9, 1.6, 3.3], "RPBE": [-4.1, -1.0, 1.1], "range": [4.5, 3.6, 3.1], "range_without_RPBE": [1.3, 1.0, 0.9]}}}, "in_rev-vdW-DF2": {"apart": {"Ru(acac)3*": "C to 1 Ru (×5); O to 1 Ru (×3)", "H*": "H to 3 Ru"}, "along_the_path": {"before": {"eV_against_the_top_on_the_structures_mesh": -1.27, "parting_Ru1–O43_Å": 2.06, "forming_O43–H44_Å": 2.67, "bonded": "Ru to 3 Ru; C to 1 Ru (×5); O to 1 Ru (×2); O to 2 Ru; H to 3 Ru"}, "top": {"eV_against_the_top_on_the_structures_mesh": 0.0, "parting_Ru1–O43_Å": 2.13, "forming_O43–H44_Å": 1.36, "bonded": "Ru to 3 Ru; C to 1 Ru (×6); O to 1 Ru (×2); O to 2 Ru; H to 1 Ru"}, "after": {"eV_against_the_top_on_the_structures_mesh": -1.1, "parting_Ru1–O43_Å": 2.15, "forming_O43–H44_Å": 0.98, "bonded": "Ru to 3 Ru; C to 1 Ru (×5); O to 1 Ru (×2); O to 2 Ru; C to 2 Ru"}}, "at_the_top": {"bonds_to_the_slab_Å": {"Ru1–Ru(s)": [2.62, 2.71, 2.75], "C6–Ru(s)": [2.2], "O7–Ru(s)": [2.16], "C8–Ru(s)": [2.28], "C10–Ru(s)": [2.21], "O15–Ru(s)": [2.07], "C34–Ru(s)": [2.16], "O35–Ru(s)": [2.23, 2.25], "C36–Ru(s)": [2.47], "C38–Ru(s)": [2.24], "H44–Ru(s)": [1.82]}, "own_bonds_Å": {"C2–C6": 1.51, "Ru1–O7": 2.01, "C6–O7": 1.38, "C6–C8": 1.44, "C8–C10": 1.46, "C10–C11": 1.52, "Ru1–O15": 2.03, "C10–O15": 1.4, "C16–C20": 1.5, "Ru1–O21": 2.06, "C20–O21": 1.28, "C20–C22": 1.41, "C22–C24": 1.4, "C24–C25": 1.51, "Ru1–O29": 2.07, "C24–O29": 1.28, "C30–C34": 1.51, "C34–O35": 1.36, "C34–C36": 1.45, "C36–C38": 1.44, "C38–C39": 1.52, "Ru1–O43": 2.13, "C38–O43": 1.39}, "bader_charge_e": -1.24, "bader_charges_e": {"Ru1": 1.17, "C2": 0.03, "C6": 0.43, "O7": -0.98, "C8": -0.13, "C10": 0.39, "C11": 0.03, "O15": -0.97, "C16": 0.01, "C20": 0.75, "O21": -1.07, "C22": -0.06, "C24": 0.74, "C25": 0.02, "O29": -1.08, "C30": 0.03, "C34": 0.47, "O35": -0.98, "C36": -0.12, "C38": 0.43, "C39": 0.03, "O43": -1.0}, "work_function_eV": {"the_layer_alone": 5.31, "with_it": 3.92}, "wavenumbers_cm-1": "1360i 11 47 56 77 90 91 100 113 123 135 138 170 171 179 180 186 188 199 208 217 223 230 234 237 243 245 251 257 266 277 287 289 299 331 352 365 391 398 408 422 425 429 447 500 506 526 533 556 567 584 628 643 655 662 747 765 774 794 827 832 870 878 927 935 936 940 985 990 997 999 1003 1005 1007 1008 1014 1017 1043 1054 1114 1138 1158 1185 1193 1231 1248 1256 1285 1336 1342 1342 1344 1345 1347 1385 1390 1394 1402 1403 1411 1413 1414 1419 1422 1423 1424 1426 1428 1442 1511 1532 2898 2904 2906 2914 2939 2952 2967 2981 2982 2984 2989 2998 3000 3009 3015 3016 3024 3028 3046 3049 3112", "to_the_nearest_spectators_Å": ["H31–H(l) 2.15", "H41–H(l) 2.18", "H5–H(l) 2.31"], "structure_Å": "Ru1 0.00 0.00 2.20; C2 -2.44 3.30 2.96; H3 -2.27 3.04 4.02; H4 -3.48 3.63 2.83; H5 -1.77 4.13 2.70; C6 -2.13 2.07 2.12; O7 -0.78 1.85 2.08; C8 -3.14 1.04 2.07; H9 -4.11 1.40 2.42; C10 -3.06 -0.42 2.07; C11 -3.86 -1.13 3.14; H12 -4.90 -0.79 3.14; H13 -3.41 -0.93 4.13; H14 -3.85 -2.22 2.96; O15 -1.77 -0.97 1.95; C16 0.79 -3.95 3.86; H17 1.77 -4.10 3.40; H18 0.06 -4.51 3.24; H19 0.79 -4.36 4.88; C20 0.44 -2.49 3.84; O21 0.51 -1.93 2.69; C22 0.08 -1.85 5.04; H23 0.10 -2.45 5.95; C24 -0.36 -0.53 5.16; C25 -0.77 0.02 6.50; H26 -0.21 0.94 6.71; H27 -0.61 -0.71 7.31; H28 -1.84 0.29 6.48; O29 -0.49 0.31 4.19; C30 4.82 -1.62 3.00; H31 4.93 -2.68 2.70; H32 4.37 -1.59 4.01; H33 5.82 -1.17 3.04; C34 3.92 -0.87 2.05; O35 2.74 -1.48 1.75; C36 3.99 0.58 2.08; H37 4.99 0.94 2.36; C38 2.97 1.57 2.27; C39 3.38 2.81 3.05; H40 2.69 3.64 2.86; H41 4.40 3.14 2.80; H42 3.34 2.57 4.13; O43 1.65 1.29 2.60; H44 1.25 2.04 1.54; Ru(s) -1.19 -0.71 -0.02; Ru(s) 1.57 -0.67 0.05; Ru(s) 0.13 1.74 0.13; Ru(s) -2.58 1.80 -0.01; Ru(s) -3.85 -0.63 0.02; Ru(s) 4.32 -0.63 -0.05; Ru(s) 2.90 -2.93 0.03; Ru(s) 2.93 1.73 0.04; H(l) 4.27 -3.79 0.99; H(l) 5.65 3.25 1.02; H(l) -1.17 5.64 1.06"}}, "notes": ["Some of the clean face's values are from a cell of another width.", "The clean face's top is no saddle.", "The two faces' tops are bound in unlike ways, so their difference includes a change of path."], "doubts": ["Some of these results are doubtful; see the notes after them."], "notes_on_the_results": {"doubts": ["Past the top the new bond has formed, but the products are still joined. DFT didn't follow the rest of the way, so the barrier may be too low."]}, "run_times": ["a search for a fragment's layers with the learned potential PET-MAD (138 atoms): 2,236 s on 16 vCPUs (AMD EPYC).", "anneals by molecular dynamics, and relaxations with a learned potential, and not DFT (112 atoms): 96 s on one shared H100.", "relaxations with a learned potential, and not DFT (112 atoms): 1 s on one shared H100.", "rev-vdW-DF2 relaxation of a slab in our DFT code, 4 runs (112 atoms): 59 to 76 s each on 16 vCPUs (AMD EPYC).", "rev-vdW-DF2 single point on a slab in our DFT code, with a search for lower electronic states, 4 runs (112 to 156 atoms): 43 to 1,391 s each on 16 vCPUs (AMD EPYC).", "a search for a fragment's poses with the learned potential PET-MAD (143 atoms): 813 s on 16 vCPUs (AMD EPYC).", "a search for a step's saddles with the learned potential PET-MAD, 2 runs (144 to 156 atoms): 5,432 to 10,335 s each on 16 vCPUs (AMD EPYC).", "a search for a fragment's poses among spectators with the learned potential PET-MAD (155 atoms): 1,018 s on 16 vCPUs (Intel Xeon).", "rev-vdW-DF2 search for a saddle and its ends in our DFT code, with the learned potential PET-MAD choosing the steps (156 atoms): 2,116 s on 16 vCPUs (Intel Xeon).", "r²SCAN+rVV10 single point on a slab in our DFT code, with a search for lower electronic states, 2 runs (112 to 156 atoms): 320 to 1,536 s each on 16 vCPUs (AMD EPYC, Intel Xeon).", "optB88-vdW single point on a slab in our DFT code, with a search for lower electronic states, 2 runs (112 to 156 atoms): 93 to 220 s each on 16 vCPUs (AMD EPYC, Intel Xeon).", "RPBE single point on a slab in our DFT code, with a search for lower electronic states, 2 runs (112 to 156 atoms): 63 to 122 s each on 16 vCPUs (AMD EPYC).", "rev-vdW-DF2 force constants of an adsorbate by finite differences in our DFT code, 8 runs (156 atoms): 1,276 to 3,785 s each on 16 vCPUs (AMD EPYC, Intel Xeon)."]}